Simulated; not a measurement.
{"formula": "CaNi4P3", "space_group": "P4/mmm", "property": "orbital make-up of the electronic states", "method": {"name": "r²SCAN, with Löwdin's projections of the states", "program": "our DFT code", "known_error": "In our tests on 61 crystals, our DFT code and VASP agreed within 0.05 eV on a centre and 1 point on a share nine times in ten, but another choice of orbitals often changes a share by 10 to 60% of itself, and typically moves a centre by 0.1 eV, or by 0.3 for an early metal's d and 0.7 for a metal's p."}, "notes": ["Our DFT code projects the states on free atoms' orbitals, made orthogonal by Löwdin's method, and our own script averages over energy, so counts and shares are approximate.", "A shell's centre is the mean energy of the middle 80% of its filled states, over all its element's atoms, and its marks are the means around their 10% and 90% points. Its count includes its share of the bonds, so a formally empty shell has one too.", "Energies are from the Fermi level, and states are counted down to −12 eV, or −17 for P 3p. A shell may have gaps between its marks, so its centre is a mean and needn't be a level. Weight in a distant band can pull a mark far out, and the centre too.", "Densities of states are of both spins, and are converged to about 5%, except beside narrow peaks and in dips. Those at the Fermi level are averaged over about 0.1 eV, so beside a steep edge they take in its tail.", "The rest of the states lies in shells that aren't named, such as most elements' outer s, or in no orbital, as between the atoms. Most metals' empty p shells aren't projected on, so their neighbours' counts and shares take in part of that weight.", "The empty d shell of Ca is projected on for the shares, and not for the counts.", "The d shell of Ca is wide enough to take in part of the neighbours' states, so its weight at the Fermi level can be too high."], "structure": {"cell": {"a": 3.822, "c": 7.208}, "sites": [["Ca", "1a", 0, 0, 0], ["Ni", "4i", 0, 0.5, 0.3244], ["P", "1b", 0, 0, 0.5], ["P", "2h", 0.5, 0.5, 0.1614]], "relaxed_in": "r²SCAN", "starting_structure": "a calculated one from the Alexandria database"}, "values": {"filled_shells": {"Ni 3d": {"electrons_per_atom": 8.9, "centre_eV": -2.37, "lower_mark_eV": -4.5, "upper_mark_eV": -0.9}, "P 3p": {"electrons_per_atom": 4.0, "centre_eV": -5.08, "lower_mark_eV": -7.2, "upper_mark_eV": -1.6}}, "states_at_the_fermi_level_per_eV_per_atom": 0.59, "mean_states_per_eV_per_atom_in_ranges_from_the_fermi_level": {"−1.5 to 0 eV": 0.72, "−0.3 to 0 eV": 0.78, "0 to 0.3 eV": 0.49, "0 to 1.5 eV": 0.36}, "shares_at_the_fermi_level_percent": {"Ni 3d": 61, "P 3p": 23, "Ca 3d": 7, "the rest": 9}, "states_at_the_fermi_level_per_eV_per_atom_of_its_element": {"Ca 3d": 0.32, "Ni 3d": 0.72, "P 3p": 0.36}}, "ground_state": {"method": "r²SCAN", "program": "our DFT code", "energy_above_hull_meV_per_atom": 26, "magnetic_order": "none"}, "notes_on_the_results": {"notes": ["Within 1.5 eV of the Fermi level the density of states, per eV and atom and averaged over about 0.1 eV, is highest (1.70) at the lower end of that range. Within 1.5 eV of the Fermi level it is lowest (0.27) at the upper end of that range."]}, "run_times": {"this_property": ["Our DFT code, r²SCAN single point with density of states, 2 runs (8 atoms, 405 k-points, 2,601-point k-mesh for the density of states): 28 s each on 4 vCPUs (AMD EPYC).", "Of these, the runs added for the analysis of the shells (methods run: r²SCAN) used 1.9 vCPU-minutes.", "Of these, the runs added for the analysis of the Fermi level (methods run: r²SCAN) used 1.9 vCPU-minutes.", "A calculation may also rest on runs that weren't added for it."]}}